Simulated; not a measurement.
{"step": "Mo((CH3)3CNH)((CH3)3CN)(NH3)* → Mo((CH3)3CN)2(NH3)* + H*", "face": "β-Mo₂N(001)", "about": "Part of a network of reactions for the thermal atomic layer deposition of Mo2N on itself. The slab was cut from the crystal at rev-vdW-DF2's lattice (a = 4.244, c = 7.987 Å), and is 10.3 Å thick, with its lowest 67% of atoms held and Mo and N outermost. In rev-vdW-DF2 it had the lowest surface energy of 12 endings with the film's own formula, of 8 low-index faces that aren't polar, each in its smallest cell. In rev-vdW-DF2's tests of this slab with Cl, CO and an adatom, a finer k-mesh than the energies' moved an energy of adsorption by up to 0.03 eV (1.3%), a wider cell (where the site was the same) by 0.01 eV (0.4%), and more held layers by 0.01 eV (0.6%), where the percentages are of those energies' mean size. In rev-vdW-DF2 3.5% of the bulk crystal's phonon modes are imaginary, down to 125i cm⁻¹, so it may distort, though this slab didn't. By that functional's static energies this ending would take up more N wherever the film is stable, so a lone fragment here binds to a face that would probably be partly covered. Vibrations are taken on a rigid slab, so by the reduced mass the stretch of a bond to one of its N, other than H's, can be a quarter or more too low. The film is taken to be this form of the crystal, though it may grow in another, or be amorphous.", "method": "Plane-wave PAW DFT in our DFT code. rev-vdW-DF2 made the structures and vibrations, from starts that learned potentials proposed, and r²SCAN+rVV10, optB88-vdW and RPBE are single points on those structures. optB88-vdW is close kin to rev-vdW-DF2, so their agreement shows little, and RPBE has no dispersion, so it binds large fragments too weakly. A star marks what is adsorbed. Each fragment is alone in its cell on a clean face, where a film that grows is crowded and rough. Energies are electronic, with no zero-point energy unless they say so. The slab is Mo108N54, with its lowest 108 atoms held, in a cell of 1.62 nm² by 27.5 Å, with a dipole correction. Its k-mesh is 2×2 shifted for structures and 2×2 shifted for energies, which are extrapolated from a Gaussian smearing of 0.2 eV. Each energy had a search for lower electronic states. rev-vdW-DF2's also tested for a magnet, and the other methods have spin only where it found one. Wavenumbers are with the slab held still, so by the reduced mass the stretch of a bond to one of its atoms is too low, by up to about half where that atom is much the lighter. Reactants and products are each at their lowest found, and apart, from runs that aren't among those timed here. Atoms count as bonded within 1.22 times the sum of their covalent radii plus 0.1 Å, and hollows of different stacking aren't told apart.", "search": "The learned potential PET-MAD began 18 scans and 40 guesses with the bonds half made, and refined the lowest, which it also tried at 24 other places. Another learned potential climbed from 32 copies of the lowest tops. DFT tried 4 of the lowest paths, and a lower one may exist. Moves between sites and conformers are taken to be faster than the step. One calculator jumped between all these structures, which is the likely cause of any warning on its trajectory's energy.", "known_errors": ["Against 15 barriers of small molecules on Ru, Rh, Ir and NiAl, derived from measurements (three are those of functionals that match molecular beams, one of them RPBE), the mean absolute error was 0.41 eV (46% of the mean size) in rev-vdW-DF2, 0.50 (55%) in r²SCAN+rVV10, 0.35 (39%) in optB88-vdW and 0.16 (18%) in RPBE. On average rev-vdW-DF2 put the 7 from the gas 0.56 eV (77%) too low, the 5 splittings on the surface 0.29 eV (31%) too low and the 3 recombinations 0.28 eV (22%) too high. In rev-vdW-DF2, 29 differences between them of over 0.2 eV (0.87 on average) were 58% off, and 86% had the right sign. So rev-vdW-DF2 missed our pass mark (0.2 eV and 25%, with differences under 50% off and 85% right in sign). RPBE met it. Trends between faces are barely tested. No measured case had a halogen, a precursor or a large ligand, or was on Mo or a silicide.", "In all 26 whole reactions that were checked against tabulated enthalpies (of metal halides, carbonyls and RuO₄), all four methods put the way from the gaseous precursor to the film too far uphill, by a mean 1.6 to 1.9 eV a molecule (47% to 57% of the mean size). Their spread doesn't show this error, and how it's shared among the steps is unknown.", "A random 162 steps were searched again on PET-MAD alone, about three times as hard and from another seed. In rev-vdW-DF2 its top was over 0.1 eV lower (about 14% of a typical barrier) in 24, and that much higher in 11. Only 10 of the lower ones were converged saddles that lead to the products, and those were at most 0.5 eV lower.", "As a test of the program alone, VASP made r²SCAN+rVV10 single points on the same structures for 1099 steps of smaller fragments without spin. Its barriers differed from our DFT code's by a mean 0.004 eV (0.6% of their mean size), and by at most 0.03."], "outcome": "The top is a saddle that was converged on DFT's forces, with a negative curvature along its mode. DFT relaxations from its two sides gave the structures before and after it. Those could stop at 0.05 eV/Å, so either may be a shelf and no true minimum.", "top_above_the_reactants_eV": {"rev-vdW-DF2": 0.97, "r²SCAN+rVV10": 1.0, "optB88-vdW": 1.07, "RPBE": 1.09, "range": "0.12 eV, 12% of their mean size (0.10 eV without RPBE)"}, "reaction_energy_eV": {"rev-vdW-DF2": -0.17, "r²SCAN+rVV10": -0.14, "optB88-vdW": -0.12, "RPBE": -0.13, "range": "0.05 eV, 36% of their mean size (0.05 eV without RPBE)", "signs": "agree"}, "rates": {"about": "By transition-state theory, at kT/h over the highest in free energy of the top and the two sides, with no tunnelling, diffusion or count of equivalent paths. Where two fragments meet, a constant is per site, and is to be multiplied by both coverages. The adsorbate's atoms vibrate harmonically on a rigid slab, with imaginary modes and those under 50 cm⁻¹ raised to that, which understates the entropy of what is loosely bound.", "°C": [200, 300, 400], "forward": {"rev-vdW-DF2_zero_point_change_to_the_top_eV": -0.18, "rev-vdW-DF2_prefactor_over_the_top_at_300_°C_per_s": "6.2e+12", "log10_rate_constant_per_s": {"rev-vdW-DF2": [4.2, 5.8, 6.9], "r²SCAN+rVV10": [3.9, 5.5, 6.7], "optB88-vdW": [3.2, 4.9, 6.2], "RPBE": [3.0, 4.7, 6.0], "range": [1.2, 1.1, 0.9], "range_without_RPBE": [1.0, 0.9, 0.7]}}, "backward": {"rev-vdW-DF2_zero_point_change_to_the_top_eV": 0.03, "rev-vdW-DF2_prefactor_over_the_top_at_300_°C_per_s": "3.8e+12", "log10_rate_constant_per_s": {"rev-vdW-DF2": [0.0, 2.2, 3.7], "r²SCAN+rVV10": [0.0, 2.2, 3.8], "optB88-vdW": [-0.5, 1.8, 3.4], "RPBE": [-0.8, 1.5, 3.2], "range": [0.8, 0.7, 0.6], "range_without_RPBE": [0.5, 0.4, 0.4]}}}, "in_rev-vdW-DF2": {"apart": {"Mo((CH3)3CNH)((CH3)3CN)(NH3)*": "Mo to 4 Mo; N to 1 Mo (×2)", "Mo((CH3)3CN)2(NH3)*": "Mo to 4 Mo; N to 1 Mo (×2)", "H*": "H to 4 Mo"}, "along_the_path": {"before": {"eV_against_the_top_on_the_structures_mesh": -0.73, "parting_N15–H16_Å": 1.03, "bonded": "Mo to 4 Mo; N to 1 Mo (×2)"}, "top": {"eV_against_the_top_on_the_structures_mesh": 0.0, "parting_N15–H16_Å": 1.42, "bonded": "Mo to 4 Mo; N to 1 Mo (×2)"}, "after": {"eV_against_the_top_on_the_structures_mesh": -1.26, "parting_N15–H16_Å": 2.62, "bonded": "Mo to 4 Mo; N to 1 Mo (×2); H to 1 Mo"}}, "at_the_top": {"bonds_to_the_slab_Å": {"Mo1–Mo(s)": [2.61, 2.77, 2.85, 2.89], "N15–Mo(s)": [2.12], "N30–Mo(s)": [2.08]}, "own_bonds_Å": {"C2–C6": 1.54, "C6–C7": 1.54, "C6–C11": 1.54, "Mo1–N15": 2.03, "C6–N15": 1.47, "Mo1–H16": 1.83, "C17–C21": 1.54, "C21–C22": 1.54, "C21–C26": 1.54, "Mo1–N30": 1.91, "C21–N30": 1.46, "Mo1–N31": 2.38}, "bader_charge_e": -0.59, "bader_charges_e": {"Mo1": 1.01, "C2": 0.02, "C6": 0.38, "C7": 0.02, "C11": -0.03, "N15": -1.08, "C17": 0.02, "C21": 0.39, "C22": -0.02, "C26": 0.02, "N30": -1.12, "N31": -1.05}, "work_function_eV": {"clean": 4.16, "with_it": 3.04}, "d_band_centre_of_the_bonded_atoms_when_clean_eV": -0.31, "largest_move_of_a_slab_atom_Å": 0.13, "wavenumbers_cm-1": "1329i 53 60 72 77 79 84 118 128 134 150 164 174 200 209 212 223 238 248 256 273 276 289 301 337 343 362 368 397 403 482 494 503 508 518 535 575 593 768 774 797 867 870 887 894 926 928 957 976 981 999 1009 1010 1135 1147 1154 1178 1179 1192 1197 1278 1280 1319 1326 1348 1354 1401 1404 1412 1414 1422 1426 1432 1438 1439 1442 1474 1482 1573 1594 1597 2714 2729 2861 2885 2939 2940 2955 2958 2964 2965 2996 3001 3004 3005 3008 3012 3024 3025 3315 3427 3439", "structure_Å": "Mo1 0.00 0.00 1.63; C2 3.75 0.67 3.26; H3 3.09 1.50 3.56; H4 4.48 0.49 4.06; H5 4.31 0.99 2.36; C6 2.94 -0.60 2.94; C7 2.19 -1.07 4.20; H8 1.52 -0.29 4.58; H9 2.89 -1.33 5.00; H10 1.58 -1.96 3.97; C11 3.92 -1.72 2.55; H12 3.39 -2.64 2.25; H13 4.58 -1.32 1.73; H14 4.60 -1.98 3.37; N15 1.99 -0.30 1.86; H16 1.15 -1.42 1.63; C17 -2.13 -0.73 4.24; H18 -1.59 0.14 4.62; H19 -1.41 -1.56 4.08; H20 -2.84 -1.04 5.02; C21 -2.86 -0.41 2.93; C22 -3.75 -1.62 2.59; H23 -4.42 -1.34 1.74; H24 -4.42 -1.87 3.43; H25 -3.14 -2.51 2.36; C26 -3.75 0.83 3.12; H27 -4.34 1.02 2.20; H28 -3.15 1.73 3.33; H29 -4.47 0.68 3.95; N30 -1.89 -0.15 1.86; N31 0.11 1.59 3.39; H32 -0.72 2.18 3.29; H33 0.92 2.18 3.14; H34 0.20 1.34 4.38; Mo(s) 2.20 -0.16 -0.24; Mo(s) -2.06 -0.15 -0.22; Mo(s) 0.06 -2.18 -0.21; Mo(s) 0.07 1.85 -0.21"}}, "notes": ["Whatever has over nine atoms other than H is in a wider cell than the rest. Each energy is taken against its own cell's clean slab."], "doubts": ["Some of these results are doubtful; see the notes after them."], "notes_on_the_results": {"doubts": ["Mo((CH3)3CNH)((CH3)3CN)(NH3)* had the program's warning on its electronic state: density in vacuum.", "Mo((CH3)3CN)2(NH3)* had the program's warning on its electronic state: density in vacuum.", "The top had the program's warning on its electronic state: density in vacuum."]}, "run_times": ["a search for a fragment's poses with the learned potential PET-MAD (196 atoms): 1,962 s on 16 vCPUs (AMD EPYC).", "a search for a step's saddles with the learned potential PET-MAD (196 atoms): 1,625 s on 16 vCPUs (Intel Xeon).", "rev-vdW-DF2 search for a saddle and its ends in our DFT code, with the learned potential PET-MAD choosing the steps, 2 runs (196 atoms): 3,213 to 5,094 s each on 16 vCPUs (AMD EPYC, Intel Xeon).", "rev-vdW-DF2 relaxation of a slab in our DFT code (162 atoms): 446 s on 16 vCPUs (Intel Xeon).", "rev-vdW-DF2 single point on a slab in our DFT code, with a search for lower electronic states, 3 runs (162 to 196 atoms): 73 to 1,048 s each on 16 vCPUs (AMD EPYC, Intel Xeon).", "r²SCAN+rVV10 single point on a slab in our DFT code, with a search for lower electronic states, 2 runs (162 to 196 atoms): 229 to 1,239 s each on 16 vCPUs (AMD EPYC, Intel Xeon).", "optB88-vdW single point on a slab in our DFT code, with a search for lower electronic states, 2 runs (162 to 196 atoms): 88 to 105 s each on 16 vCPUs (AMD EPYC, Intel Xeon).", "RPBE single point on a slab in our DFT code, with a search for lower electronic states, 2 runs (162 to 196 atoms): 68 to 106 s each on 16 vCPUs (AMD EPYC).", "searches for saddles and their ends with a learned potential, and not DFT (196 atoms): 28 s on one shared H100.", "rev-vdW-DF2 force constants of an adsorbate by finite differences in our DFT code, 6 runs (196 atoms): 2,050 to 7,657 s each on 16 vCPUs (AMD EPYC, Intel Xeon)."]}